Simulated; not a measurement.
{"formula": "CuAgAl", "space_group": "C2/m", "property": "orbital make-up of the electronic states", "method": {"name": "r²SCAN, with Löwdin's projections of the states", "program": "our DFT code", "known_error": "In our tests on 61 crystals, our DFT code and VASP agreed within 0.05 eV on a centre and 1 point on a share nine times in ten, but another choice of orbitals often changes a share by 10 to 60% of itself, and typically moves a centre by 0.1 eV, or by 0.3 for an early metal's d and 0.7 for a metal's p."}, "notes": ["Our DFT code projects the states on free atoms' orbitals, made orthogonal by Löwdin's method, and our own script averages over energy, so counts and shares are approximate.", "A shell's centre is the mean energy of the middle 80% of its filled states, over all its element's atoms, and its marks are the means around their 10% and 90% points. Its count includes its share of the bonds, so a formally empty shell has one too.", "Energies are from the Fermi level, and states are counted down to −12 eV, or −17 for Al 3p. A shell may have gaps between its marks, so its centre is a mean and needn't be a level. Weight in a distant band can pull a mark far out, and the centre too.", "Densities of states are of both spins, and are converged to about 5%, except beside narrow peaks and in dips. Those at the Fermi level are averaged over about 0.1 eV, so beside a steep edge they take in its tail."], "caution": "Some of these results are doubtful; see the notes after them.", "structure": {"cell": {"a": 10.002, "b": 3.065, "c": 5.972, "beta": 108.42}, "sites": [["Cu", "4i", 0.0087, 0, 0.2862], ["Ag", "4i", 0.3475, 0, 0.9227], ["Al", "4i", 0.34, 0, 0.4043]], "relaxed_in": "r²SCAN", "starting_structure": "a calculated one from the Alexandria database"}, "values": {"filled_shells": {"Cu 3d": {"electrons_per_atom": 9.8, "centre_eV": -3.53, "lower_mark_eV": -5.0, "upper_mark_eV": -2.7}, "Ag 4d": {"electrons_per_atom": 9.8, "centre_eV": -5.47, "lower_mark_eV": -6.6, "upper_mark_eV": -3.7}, "Al 3p": {"electrons_per_atom": 2.5, "centre_eV": -4.17, "lower_mark_eV": -8.0, "upper_mark_eV": -0.8}}, "states_at_the_fermi_level_per_eV_per_atom": 0.24, "mean_states_per_eV_per_atom_in_ranges_from_the_fermi_level": {"−1.5 to 0 eV": 0.29, "−0.3 to 0 eV": 0.25, "0 to 0.3 eV": 0.23, "0 to 1.5 eV": 0.2}, "shares_at_the_fermi_level_percent": {"Al 3p": 43, "Cu 3d": 10, "Ag 4d": 6, "the rest": 41}, "states_at_the_fermi_level_per_eV_per_atom_of_its_element": {"Cu 3d": 0.073, "Ag 4d": 0.044, "Al 3p": 0.31}}, "ground_state": {"method": "r²SCAN", "program": "our DFT code", "energy_above_hull_meV_per_atom": 84, "magnetic_order": "none"}, "notes_on_the_results": {"notes": ["Within 1.5 eV of the Fermi level the density of states, per eV and atom and averaged over about 0.1 eV, is highest (0.35) at the lower end of that range. Within 1.5 eV of the Fermi level it is lowest (0.16) at +0.90 eV.", "The rest of the states lies in shells that aren't named, such as most elements' outer s, or in no orbital, as between the atoms. At the Fermi level it is so large that the named shells are a poor description. Most metals' empty p shells aren't projected on, so their neighbours' counts and shares take in part of that weight."]}, "run_times": {"this_property": ["Our DFT code, r²SCAN single point with density of states (6 atoms, 1,008 k-points, 5,808-point k-mesh for the density of states): 56 s on 16 vCPUs (Intel Xeon)."]}}